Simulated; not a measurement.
{"formula": "Ag6TeSe2", "space_group": "C2/c", "property": "Bader charges", "method": {"name": "r²SCAN, with Bader's analysis of the density", "program": "our DFT code", "known_error": "In our tests on over 100 crystals, our DFT code's and VASP's mean charges of an element differed by 0.01 e in the median, and by about 0.3 e at most, in perchlorates, where our DFT code's match a calculation with all the electrons."}, "notes": ["Sites are numbered by element in the order of the structure's list, and are given only where an element's atoms differ by 0.05 e or more.", "A Bader charge is not an oxidation state: in a salt it's usually smaller, and in an alloy it also counts how the atoms share the space.", "Our own script averages the atoms' charges, and gives any maximum of the density on a bond between two like atoms of a non-metal or metalloid to those atoms.", "Electrons between the atoms, as in an electride, count as an atom's unless the density has a maximum there.", "The values leave out spin–orbit coupling.", "The remaining notes are on the crystal's structure and ground state.", "r²SCAN puts Cu's and Ag's filled d levels too high, so such a compound's gap is typically 0.6 to 1.1 eV too narrow, and can close."], "values": {"mean_charges_e": {"Ag": 0.26, "Te": -0.38, "Se": -0.59}, "charges_of_unlike_sites_e": {"Ag1": 0.29, "Ag2": 0.25, "Ag3": 0.23}, "mean_basin_volumes_Å3": {"Ag": 19.7, "Te": 31.8, "Se": 24.2}}, "structure": {"cell": {"a": 12.793, "b": 8.09, "c": 9.051, "beta": 122.21}, "sites": [["Ag", "8f", 0.0753, 0.1896, 0.4921], ["Ag", "8f", 0.0807, 0.4269, 0.9542], ["Ag", "8f", 0.1831, 0.0838, 0.2789], ["Te", "4e", 0, 0.8715, 0.25], ["Se", "8f", 0.1734, 0.4044, 0.2946]], "relaxed_in": "r²SCAN", "starting_structure": "a calculated one from the Alexandria database"}, "ground_state": {"method": "r²SCAN", "program": "our DFT code", "energy_above_hull_meV_per_atom": 39, "magnetic_order": "none"}, "run_times": {"this_property": ["Our DFT code, r²SCAN single point with Bader charges (18 atoms, 240 k-points): 63 s on 16 vCPUs (Intel Xeon)."]}}